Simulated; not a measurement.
{"formula": "FeS2", "space_group": "Pa-3", "property": "the gap in a hybrid made for molecules, with unscreened exchange at long range", "method": {"name": "a long-range corrected hybrid, starting from the crystal as relaxed in r²SCAN", "program": "dft", "settings": {"hybrid": "LC-wPBE"}, "run_in": "LC-ωPBE", "as_run": ["The DFT code calculated the crystal as relaxed in r²SCAN, with no atom moved, in LC-ωPBE, which has no exact exchange at short range and 100% at long range, on PBE."], "in_general": "CAM-B3LYP (Yanai et al., 2004) and LC-ωPBE (Vydrov and Scuseria, 2006) lack a crystal's screening. Spin–orbit coupling and zero-point motion are left out. Allowing for those, in our tests CAM-B3LYP's gaps were 1 to 3 eV too wide in semiconductors and main-group oxides, and LC-ωPBE's 4 to 5, reaching 5 and 7 with partly filled d shells. CAM-B3LYP was within about 1 eV in alkali halides and alkaline-earth fluorides. The DFT code gives the levels and the moments. Our own scripts find the band edges, taking levels between the k-mesh's points from a like hybrid of shorter range.", "caveats": ["If this gap lies between the filled and the empty d levels of Fe, a hybrid may overstate it, since in pyrite HSE06 sets such levels over 1 eV farther apart than GW does (Zhang and Jiang, 2021, Front. Chem. 9, 747972)."]}, "notes": ["The DFT code calculated the crystal as relaxed in r²SCAN, with no atom moved, in LC-ωPBE, which has no exact exchange at short range and 100% at long range, on PBE."], "structure": {"cell": {"a": 5.403}, "sites": [["Fe", "4a", 0, 0, 0], ["S", "8c", 0.385, 0.385, 0.385]], "relaxed_in": "r²SCAN", "starting_structure": "a measured one from the Crystallography Open Database"}, "values": {"band_gap_by_LC-ωPBE_in_eV": 7.24}, "notes_on_the_results": {"notes": ["Band gap (LC-ωPBE): 7.24 eV, direct, at Γ. If this gap lies between the filled and the empty d levels of Fe, a hybrid may overstate it, since in pyrite HSE06 sets such levels over 1 eV farther apart than GW does (Zhang and Jiang, 2021, Front. Chem. 9, 747972). r²SCAN's own gap is 0.91 eV, from a point near k = (0.45, 0, 0) to Γ, and its least direct gap is 0.99 eV. Here k is in the reciprocal axes of the conventional cell."]}, "run_times": {"this_calculation": ["LC-ωPBE single point (12 atoms, 5×5×5 k-mesh): 65 s on 16 vCPUs (Intel Xeon).", "The DFT code, double-range-separated hybrid single point with band energies (12 atoms, 5×5×5 k-mesh, bands at 4 k-points): 70 s on 16 vCPUs (Intel Xeon).", "Together these used 36 vCPU-minutes."]}}